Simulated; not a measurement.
{"material": "amorphous Mg₀.₉Sc₀.₁O₁.₀₅ on 4H-SiC", "family": "amorphous insulators on GaN and silicon carbide", "design": {"channel": "4H-SiC", "host": "Mg", "guest": "Sc", "share": 0.1, "nitrogen": 0}, "what": "one cell of amorphous Mg₀.₉Sc₀.₁O₁.₀₅", "formula": "Mg56Sc6O65", "method": "Quenched from the melt with the learned potential PET-MAD, which also gave the vibrations, and relaxed with its cell in r²SCAN (our DFT code). The gap with vibrations is from one snapshot, so its difference from the gap at rest is noisy. A gap is at Γ. It passes over one filled level for every 20 anions, and up to as many empty ones that are spread over fewer than ten atoms. The optical permittivity is from r²SCAN in VASP.", "check_against_measurements": {"summary": "Barriers for holes were compared with 18 photoemission values from three groups, mostly of simple oxides on GaN. A change of insulator within one group's values was 0.63 eV off, against 1.03 eV for predicting no change, but among the metal oxides alone it was hardly better than predicting no change. Barriers for electrons failed the same check (1.6 eV off, no better than no change), and oxynitrides, the interface's own dipole and the other properties are unchecked.", "properties": {"barrier for holes": {"bar": "missed, with an error in a change of 0.63 eV, where 0.5 was allowed and predicting no change gives 1.03", "least_change_taken_as_resolved": "0.65 eV"}}, "failed": {"barrier for electrons": "an error in a change of 1.63 eV, against a bar of 0.50 and 1.60 for predicting no change"}}, "known_limit": "Against 12 measured cases on GaN and SiC, ten of this method's conduction edges were within about 0.8 eV, as often high as low. MgO's was about 3 eV too low, and that of an oxide of Al and Ti 1.5 eV too high. So a change in the barrier for electrons between insulators was no better than predicting none.", "caveats": ["By our own rule, a cell is partly crystallised if its cations' strongest Bragg peak is over half a perfect crystal's. Glassy ones have 0.15 to 0.4 of it, and some lie between.", "The hybrid's gaps of these glasses can miss those of real films by about 2 eV either way. Silica's is 9.9 eV against a measured 8.9 (Afanas'ev and Stesmans, 2000), and MgO's barriers on GaN are 2.3 eV for holes and 0.1 for electrons, against a measured 1.2 and 2.8 (Supardan and colleagues, 2019)."], "quench_ps": 13.8, "partly_crystallised": false, "density_g_cm3": 2.958, "optical_permittivity_zz": 3.047, "gap_ev": {"r2scan": 3.469, "hse06": 4.404, "dielectric_dependent_pbe0": 5.859, "dielectric_dependent_pbe0_with_vibrations": 5.674}, "cations": {"Mg": {"anions_around": 4.554, "median_bond_angstrom": 2.025}, "Sc": {"anions_around": 5.833, "median_bond_angstrom": 2.117}}, "largest_force_left_ev_angstrom": 0.018, "structure_from_learned_potential": {"lattice_angstrom": [[11.466, 0.0, 0.0], [0.0, 11.466, 0.0], [0.0, 0.0, 11.466]], "sites_fractional": [["O", 0.0378, 0.1201, 0.874], ["Mg", 0.5164, 0.4328, 0.3898], ["O", 0.7032, 0.8728, 0.1565], ["Mg", 0.8657, 0.1043, 0.4177], ["O", 0.0469, 0.4142, 0.8085], ["O", 0.6898, 0.9551, 0.6601], ["O", 0.8029, 0.2245, 0.3217], ["Sc", 0.0209, 0.7434, 0.6572], ["Mg", 0.4563, 0.7057, 0.4059], ["Mg", 0.938, 0.5296, 0.2318], ["O", 0.9575, 0.5836, 0.5902], ["O", 0.0028, 0.8629, 0.2333], ["O", 0.9071, 0.7012, 0.0561], ["O", 0.1544, 0.6676, 0.4589], ["Mg", 0.4978, 0.0286, 0.0717], ["O", 0.5255, 0.8659, 0.4632], ["Mg", 0.2458, 0.8028, 0.495], ["O", 0.2574, 0.9706, 0.4934], ["Mg", 0.7168, 0.8055, 0.73], ["Mg", 0.6898, 0.4389, 0.8292], ["Mg", 0.691, 0.2737, 0.2002], ["Mg", 0.5039, 0.1768, 0.5438], ["Mg", 0.0704, 0.0139, 0.255], ["Mg", 0.6512, 0.091, 0.7485], ["Mg", 0.346, 0.2615, 0.9573], ["Mg", 0.2894, 0.4115, 0.3158], ["O", 0.4483, 0.0541, 0.6624], ["Mg", 0.2547, 0.1229, 0.3909], ["Mg", 0.7045, 0.5766, 0.2935], ["Mg", 0.5286, 0.7331, 0.9115], ["O", 0.5103, 0.8654, 0.012], ["O", 0.6511, 0.3561, 0.9775], ["O", 0.3246, 0.7917, 0.3341], ["O", 0.3887, 0.7008, 0.5713], ["Mg", 0.66, 1.0, 0.2613], ["O", 0.8535, 0.9526, 0.996], ["O", 0.1887, 0.2888, 0.0113], ["Sc", 0.2396, 0.6457, 0.2746], ["O", 0.0705, 0.6355, 0.2472], ["Mg", 0.983, 0.5539, 0.9552], ["Mg", 0.459, 0.1997, 0.2289], ["O", 0.1847, 0.7133, 0.7257], ["O", 0.3047, 0.8963, 0.8414], ["O", 0.596, 0.6979, 0.3124], ["Mg", 0.2982, 0.3426, 0.583], ["Mg", 0.5632, 0.7788, 0.1595], ["Mg", 0.1208, 0.2664, 0.8582], ["Mg", 0.3564, 0.761, 0.7327], ["O", 0.0329, 0.1327, 0.1397], ["Mg", 0.6817, 0.8055, 0.4213], ["O", 0.0403, 0.1125, 0.3922], ["O", 0.2521, 0.7426, 0.1036], ["O", 0.9723, 0.659, 0.8121], ["Mg", 0.1048, 0.282, 0.4238], ["O", 0.1584, 0.5783, 0.9599], ["Mg", 0.833, 0.935, 0.5683], ["O", 0.2857, 0.1507, 0.826], ["O", 0.8225, 0.2314, 0.0771], ["Mg", 0.0738, 0.0117, 0.5305], ["Mg", 0.8632, 0.8549, 0.1431], ["O", 0.9804, 0.4335, 0.0947], ["Mg", 0.5395, 0.4452, 0.0715], ["Mg", 0.9162, 0.4991, 0.7405], ["Mg", 0.6842, 0.1896, 0.9702], ["O", 0.1955, 0.4288, 0.4673], ["O", 0.8973, 0.1003, 0.5905], ["Sc", 0.2161, 0.7577, 0.9129], ["O", 0.4052, 0.4263, 0.9624], ["Mg", 0.1666, 0.0052, 0.8541], ["O", 0.5666, 0.5062, 0.7279], ["O", 0.8543, 0.6369, 0.3602], ["O", 0.7651, 0.9591, 0.4003], ["O", 0.2172, 0.2013, 0.5438], ["O", 0.8974, 0.8682, 0.7312], ["O", 0.7858, 0.4063, 0.6813], ["Mg", 0.7476, 0.6426, 0.0013], ["O", 0.5833, 0.6211, 0.0559], ["O", 0.2279, 0.2598, 0.2892], ["O", 0.2703, 0.5032, 0.1743], ["Mg", 0.0709, 0.7525, 0.116], ["Mg", 0.8003, 0.5894, 0.5225], ["Sc", 0.9167, 0.8079, 0.8976], ["O", 0.5296, 0.3598, 0.2332], ["Mg", 0.4157, 0.4964, 0.8071], ["O", 0.5307, 0.7872, 0.7424], ["O", 0.989, 0.8541, 0.5113], ["O", 0.6117, 0.1295, 0.1577], ["O", 0.978, 0.3964, 0.3601], ["Mg", 0.8166, 0.397, 0.0395], ["Mg", 0.8088, 0.3789, 0.3794], ["Mg", 0.6218, 0.3869, 0.6052], ["O", 0.6804, 0.4724, 0.4493], ["Mg", 0.1476, 0.4341, 0.0757], ["O", 0.2405, 0.0173, 0.2437], ["Mg", 0.9513, 0.0439, 0.746], ["Mg", 0.2689, 0.0759, 0.6489], ["Mg", 0.4179, 0.0288, 0.8341], ["O", 0.5769, 0.0659, 0.9075], ["O", 0.6472, 0.2171, 0.6294], ["O", 0.0815, 0.857, 0.9561], ["Mg", 0.534, 0.913, 0.6222], ["Mg", 0.0536, 0.5246, 0.4585], ["Sc", 0.9256, 0.1103, 0.0006], ["O", 0.3831, 0.5479, 0.381], ["Mg", 0.5518, 0.6524, 0.6393], ["O", 0.7728, 0.446, 0.2089], ["O", 0.2916, 0.4742, 0.6922], ["Mg", 0.1615, 0.5398, 0.7844], ["Mg", 0.9444, 0.2668, 0.2068], ["O", 0.818, 0.5123, 0.9135], ["Mg", 0.9933, 0.7529, 0.368], ["Mg", 0.3246, 0.5726, 0.0248], ["O", 0.7236, 0.7721, 0.8955], ["O", 0.4642, 0.3459, 0.5279], ["Mg", 0.8123, 0.2349, 0.6753], ["Mg", 0.3183, 0.8818, 0.1764], ["O", 0.4808, 0.9343, 0.2235], ["O", 0.3748, 0.6559, 0.8772], ["Mg", 0.6797, 0.9167, 0.9824], ["Mg", 0.2849, 0.5658, 0.5373], ["Mg", 0.2114, 0.1708, 0.1396], ["O", 0.7025, 0.7152, 0.5767], ["O", 0.7982, 0.151, 0.8302], ["O", 0.3791, 0.1507, 0.0827], ["Sc", 0.4086, 0.9556, 0.3795], ["O", 0.4392, 0.1279, 0.3883], ["O", 0.1156, 0.9979, 0.6922]]}, "structure_after_r2scan": {"lattice_angstrom": [[11.638, 0.08, -0.013], [0.08, 11.373, 0.055], [-0.013, 0.055, 11.328]], "sites_fractional": [["O", 0.0373, 0.1203, 0.871], ["Mg", 0.5155, 0.4371, 0.3867], ["O", 0.7024, 0.8694, 0.1596], ["Mg", 0.8677, 0.1018, 0.415], ["O", 0.0471, 0.4151, 0.8074], ["O", 0.6903, 0.955, 0.6625], ["O", 0.8032, 0.2248, 0.3221], ["Sc", 0.0247, 0.745, 0.6554], ["Mg", 0.4557, 0.7069, 0.4069], ["Mg", 0.9336, 0.5341, 0.2291], ["O", 0.9577, 0.5882, 0.5843], ["O", 0.0021, 0.8634, 0.2319], ["O", 0.9084, 0.6953, 0.061], ["O", 0.1572, 0.6724, 0.4669], ["Mg", 0.4989, 0.0287, 0.0704], ["O", 0.5295, 0.8664, 0.462], ["Mg", 0.2496, 0.8046, 0.4988], ["O", 0.2584, 0.9728, 0.4921], ["Mg", 0.7178, 0.8027, 0.7307], ["Mg", 0.694, 0.4387, 0.8262], ["Mg", 0.6929, 0.2744, 0.1997], ["Mg", 0.5025, 0.1783, 0.5434], ["Mg", 0.0709, 0.0135, 0.2516], ["Mg", 0.6533, 0.0918, 0.7506], ["Mg", 0.3447, 0.2622, 0.9561], ["Mg", 0.289, 0.4096, 0.3213], ["O", 0.446, 0.0529, 0.6593], ["Mg", 0.2529, 0.1256, 0.3877], ["Mg", 0.7012, 0.5763, 0.2899], ["Mg", 0.5285, 0.7293, 0.9145], ["O", 0.5141, 0.8654, 0.0103], ["O", 0.6547, 0.3572, 0.976], ["O", 0.325, 0.7937, 0.336], ["O", 0.3905, 0.7015, 0.5742], ["Mg", 0.6582, 0.9984, 0.2628], ["O", 0.8529, 0.9508, 0.9979], ["O", 0.1902, 0.2906, 0.009], ["Sc", 0.239, 0.647, 0.2794], ["O", 0.0681, 0.6313, 0.2596], ["Mg", 0.9863, 0.5461, 0.9519], ["Mg", 0.4638, 0.2013, 0.2252], ["O", 0.1873, 0.7131, 0.7278], ["O", 0.3049, 0.8969, 0.8457], ["O", 0.5906, 0.6943, 0.312], ["Mg", 0.2961, 0.3412, 0.5851], ["Mg", 0.5628, 0.7785, 0.1594], ["Mg", 0.1221, 0.2656, 0.8563], ["Mg", 0.3586, 0.7625, 0.7369], ["O", 0.0338, 0.133, 0.1342], ["Mg", 0.6851, 0.7996, 0.4171], ["O", 0.0384, 0.114, 0.3888], ["O", 0.2479, 0.7431, 0.1081], ["O", 0.9765, 0.6579, 0.8108], ["Mg", 0.1017, 0.2849, 0.4245], ["O", 0.158, 0.5767, 0.9629], ["Mg", 0.8312, 0.936, 0.5694], ["O", 0.2838, 0.1511, 0.823], ["O", 0.8223, 0.2292, 0.0785], ["Mg", 0.0744, 0.0121, 0.5278], ["Mg", 0.8612, 0.8516, 0.1467], ["O", 0.9804, 0.4298, 0.0964], ["Mg", 0.5427, 0.4457, 0.0683], ["Mg", 0.9175, 0.5005, 0.7361], ["Mg", 0.6834, 0.1884, 0.9731], ["O", 0.1952, 0.4318, 0.4686], ["O", 0.896, 0.1021, 0.5899], ["Sc", 0.2148, 0.7566, 0.9144], ["O", 0.4075, 0.4239, 0.9642], ["Mg", 0.1668, 0.0054, 0.8548], ["O", 0.5667, 0.5053, 0.728], ["O", 0.8427, 0.6487, 0.3563], ["O", 0.7657, 0.9576, 0.3995], ["O", 0.2137, 0.2022, 0.543], ["O", 0.8987, 0.8682, 0.731], ["O", 0.787, 0.4093, 0.6741], ["Mg", 0.7515, 0.639, 0.0029], ["O", 0.5894, 0.6198, 0.0552], ["O", 0.218, 0.2642, 0.2863], ["O", 0.2678, 0.5032, 0.1788], ["Mg", 0.0695, 0.7487, 0.1184], ["Mg", 0.8002, 0.5874, 0.5217], ["Sc", 0.9176, 0.805, 0.8982], ["O", 0.5334, 0.361, 0.2316], ["Mg", 0.4175, 0.496, 0.8077], ["O", 0.532, 0.7861, 0.7452], ["O", 0.9869, 0.8584, 0.5107], ["O", 0.6131, 0.1299, 0.1558], ["O", 0.9744, 0.4001, 0.3645], ["Mg", 0.8183, 0.3952, 0.0378], ["Mg", 0.8092, 0.3789, 0.38], ["Mg", 0.6199, 0.3884, 0.6023], ["O", 0.6783, 0.472, 0.4461], ["Mg", 0.1465, 0.4304, 0.0852], ["O", 0.2383, 0.0185, 0.2416], ["Mg", 0.9557, 0.0415, 0.743], ["Mg", 0.2678, 0.0738, 0.647], ["Mg", 0.4174, 0.0293, 0.8334], ["O", 0.5755, 0.0683, 0.9065], ["O", 0.6448, 0.2186, 0.6301], ["O", 0.0797, 0.8552, 0.9556], ["Mg", 0.5375, 0.9136, 0.6227], ["Mg", 0.057, 0.5308, 0.4524], ["Sc", 0.924, 0.1093, 0.9975], ["O", 0.3809, 0.5499, 0.382], ["Mg", 0.5531, 0.6536, 0.6394], ["O", 0.7743, 0.4479, 0.2066], ["O", 0.2922, 0.4719, 0.6966], ["Mg", 0.1613, 0.539, 0.7854], ["Mg", 0.9453, 0.2654, 0.2064], ["O", 0.8214, 0.5111, 0.9092], ["Mg", 0.9864, 0.7571, 0.3696], ["Mg", 0.3216, 0.5664, 0.0267], ["O", 0.7296, 0.7703, 0.8965], ["O", 0.4608, 0.3479, 0.5258], ["Mg", 0.8097, 0.2348, 0.6739], ["Mg", 0.3172, 0.8827, 0.1767], ["O", 0.4794, 0.935, 0.2232], ["O", 0.3756, 0.6548, 0.8816], ["Mg", 0.6812, 0.9139, 0.9828], ["Mg", 0.2856, 0.5672, 0.5415], ["Mg", 0.211, 0.1705, 0.1376], ["O", 0.7027, 0.7126, 0.5785], ["O", 0.7969, 0.1531, 0.8326], ["O", 0.3796, 0.1504, 0.0827], ["Sc", 0.4094, 0.9571, 0.3812], ["O", 0.4369, 0.1311, 0.3859], ["O", 0.1169, 0.9935, 0.6908]]}, "run_times": ["r²SCAN and HSE06 on the channel's crystal in our DFT code (8 atoms): 8 s on 16 vCPUs (Intel Xeon).", "melt, quench and vibrations of the glass with PET-MAD, 6 runs (127 atoms): 2,487 to 2,578 s each on 4 vCPUs (AMD EPYC).", "r²SCAN relaxation of the glass in our DFT code, 6 runs (127 atoms): 144 to 797 s each on 16 vCPUs (AMD EPYC).", "levels of the glass in our DFT code, once with HSE06 and twice with dielectric-dependent PBE0, 6 runs (127 atoms): 471 to 939 s each on 16 vCPUs (AMD EPYC, Intel Xeon).", "melt and quench of the insulator on the channel with PET-MAD, 10 runs (301 atoms): 1,082 to 2,079 s each on 16 vCPUs (AMD EPYC, Intel Xeon).", "r²SCAN relaxation of the stack in our DFT code, 10 runs (397 atoms): 174 to 667 s each on 16 vCPUs (AMD EPYC, Intel Xeon)."]}